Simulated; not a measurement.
{"formula": "CoRuIr2", "space_group": "I4/mmm", "property": "optical response and colour of a metal", "method": {"name": "r²SCAN", "program": "dft", "known_error": "In our tests on 21 metals, its reflectance near 633 nm missed the measured one by 4 percentage points in the median, but by 19 to 28 in copper, TiN and AuAl₂, and in an earlier test by 38 in VN."}, "notes": ["The spectrum is that of independent particles, without local fields or spin–orbit coupling. The free electrons' damping isn't calculated, but taken as 0.1 eV. The transitions between bands are smeared by 0.1 eV, and their lifetimes, which would smooth peaks and dips, are left out.", "A reflectance is a flat surface's at normal incidence, and the colour is that of its mirror reflection in daylight. They and ε are means over polarisations. The film is free-standing and has that mean ε, and the sunlight is AM1.5G. The sphere is far smaller than the wavelength, and a value for a range is a mean over photon energy.", "These are the figures of the magnetic order that is given, and can change much with that order. The plasma energy and colour can be far off if the moments are false.", "The lowest plasmon is taken as the first energy at which ε₁ rises through zero with an ε₂ under 2, or under 5 if that zero is sharp.", "The remaining notes are on the crystal's structure and ground state.", "r²SCAN puts the magnetic metals Cr, Fe and Co too low in energy beside many of their compounds, so one that has been made can seem unstable, most of all where that element is among its competing phases.", "r²SCAN can give a metal moments that are too large, or that the real one lacks, and can choose the wrong order."], "caution": "The crystal's structure or ground state is in some doubt; see the notes after the results.", "values": {"unscreened_plasma_energy_of_free_electrons_eV": 7.15, "least_unscreened_plasma_energy_over_polarisations_eV": 6.1, "polarisation_of_plasmon_and_onset": "across c", "lowest_plasmon_eV": null, "interband_onset_eV": null, "reflectance_percent": {"450 nm": 75, "550 nm": 72, "633 nm": 71, "650 nm": 71}, "permittivity_at_633_nm": {"ε1": -12, "ε2": 47}, "interband_ε2": {"0.5 eV": 86, "0.75 eV": 61, "1 eV": 58, "1.25 eV": 57, "1.5 eV": 51, "2 eV": 46, "3 eV": 21, "5 eV": 7.4}, "plasmonic_quality_−ε1/ε2_at_633_nm": 0.26, "colour_CIELAB": {"L*": 88, "a*": 0, "b*": -2, "C*": 2}, "sunlight_absorbed_by_an_opaque_piece_percent": 26, "daylight_through_a_10_nm_film_percent": 7, "width_of_hyperbolic_range_eV": 0.0, "absorption_of_a_small_sphere_in_water_um2_per_um3": {"400 to 700 nm": 6.5, "700 to 1350 nm": 2.4}, "mean_interband_ε2_from_800_to_2500_nm": 59}, "structure": {"cell": {"a": 3.755, "c": 7.547}, "sites": [["Co", "2a", 0, 0, 0], ["Ru", "2b", 0, 0, 0.5], ["Ir", "4d", 0, 0.5, 0.25]], "relaxed_in": "r²SCAN", "starting_structure": "a calculated one from the Alexandria database"}, "ground_state": {"method": "r²SCAN", "program": "dft", "energy_above_hull_meV_per_atom": 83, "magnetic_order": "ferromagnetic"}, "notes_on_the_results": {"notes": ["The free electrons' plasma energy is 7.15 eV (7.6 across c and 6.1 along c). The plasmon is given for light polarised across c, where the crystal conducts best. That polarisation's ε₁ first rises through zero at 9.63 eV, but with an ε₂ of 2.9 that is too damped to count as a plasmon. With such a loss a zero counts only if its width is under a fifth of its energy, and this one's width is 6.46 eV. That polarisation has no plasmon up to 24 eV.", "For light polarised across c, the ε₂ of the transitions between bands is already over 1 at 0.3 eV, the lowest energy that is looked at, so no onset is given.", "At 633 nm, depending on the polarisation, it reflects 72% across c and 69% along c, a contrast of 3 points.", "The absorption of a small sphere of it in water has no strong, clear peak between 0.5 and 5 eV, but rises to 53 μm² per μm³ by 5 eV. The sphere's plasmon needs ε₁ near −3.5 and a small ε₂.", "From 1.22 eV to 1.91 eV, ε₁ is negative for one polarisation and positive for another. But to count as hyperbolic it has to be larger in size than ε₂ in both, and no such range is 0.05 eV wide. Within that stretch it comes nearest at 1.56 eV, where ε is −21 + 51i across c and 8.0 + 54i along c.", "The remaining notes are on the crystal's structure and ground state.", "A non-collinear magnetic order, of which none was calculated, is likely to be lower."]}, "run_times": {"this_property": ["r²SCAN single point with independent-particle optics (4 atoms, 4,800 k-points, 74 bands, k·p interpolation between the k-points, spin-polarised): 5.5 min on 4 vCPUs (Intel Xeon)."]}}